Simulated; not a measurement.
{"reaction": "As(NH2)3 → As(NH2)2 + NH2", "what": "Loss of NH2 from triaminoarsine as a radical, in the gas", "ligands": {"NH2": "amido"}, "about": "Each species is calculated as one uncharged molecule in vacuum, in its lowest form found, whatever its form in a real solid, liquid or vapour. Molecules are chosen to fill series, and some have never been made.", "series": ["Loss of NH2 from M(NH2)3 as a radical, in the gas", "Loss of X from AsX3 as a radical, in the gas", "Loss of NH2 from As(NH2)Z2 as a radical, in the gas"], "method": {"program": "The DFT code, in Gaussian basis sets, with all electrons and scalar relativity (X2C).", "structures": "Shapes, conformers and spins were searched with the learned potential OrbMol-v2. The lowest few of each spin were then relaxed in PBE0-D3(BJ), which also gave the harmonic vibrations. That used x2c-TZVPPall on C and H, and the energies' basis on other atoms.", "energies": "Single points on those structures, each with a search for lower electronic states, in x2c-TZVPPall (quadruple zeta from K on) with added diffuse functions, and with no counterpoise correction. Open shells are unrestricted, and so is a singlet where that lowers it. Each species has the spin that is lowest in ωB97M-V, which is the main method. ωB97M(2) is a double hybrid.", "CCSD(T)": "On restricted Hartree–Fock orbitals, in x2c-TZVPPall, plus MP2's change on going to x2c-QZVPPall with added diffuse functions. Hf to Hg instead have cc-pwCVTZ-PP and cc-pwCVQZ-PP, with core potentials. The valence is correlated, with any shells just under it, and the rest is frozen. It isn't extrapolated to a complete basis.", "thermal_terms": "An ideal gas at 1 bar, of rigid rotors with PBE0-D3(BJ)'s unscaled harmonic vibrations. The entropy of modes under about 100 cm⁻¹ is damped by Grimme's formula. Only one conformer counts, so entropies and free energies of floppy molecules are rough. All the methods share these terms, and the spin–orbit shift.", "charges_and_bond_orders": "Intrinsic charges and spin populations come from the DFT code's own form of intrinsic atomic orbitals, and bond orders are Wiberg–Mayer indices in similar orbitals.", "spin_orbit_coupling": "Only degenerate radicals' first-order lowering is counted, from their PBE0 orbitals, or for a free atom from the DFT code's built-in PBE atom."}, "check_against_measurements": "This reaction counts as unchecked, as the check had too few cases like it. On 36 measured main-group bond enthalpies (nearly all to H, halogens or alkyls, and none of them to Ga or In), ωB97M-V is off by a mean of 10 kJ/mol (3.1%), and passes the marks that were set beforehand.", "check_of_the_search": "Of 139 random reactions that were searched again, with 2.5 times the effort and other random starts, 0 of 263 species and 2 of 32 saddles came out over 4 kJ/mol lower. The largest fall in a barrier was 41 kJ/mol (13%). The reaction enthalpies moved by a mean of 0.1 kJ/mol (0.04%). That leaves out 1 whose repeat hadn't ended.", "products_less_reactants": {"enthalpy_at_298_K_kJ_per_mol": {"ωB97M-V": 295.2, "PBE0-D3(BJ)": 287.5, "r²SCAN-D4": 277.8, "ωB97M(2)": 303.5, "CCSD(T)": 294.2}, "agreement": "The 5 values agree on its sign. They span 26 kJ/mol, or 9% of ωB97M-V's.", "its_parts_kJ_per_mol": {"ωB97M-V electronic energy": 310.6, "spin–orbit shift": 0.0, "PBE0-D3(BJ) zero-point energy": -21.1, "heating to 298 K": 5.7}, "PBE0-D3(BJ)_entropy_at_298_K_J_per_mol_K": 170, "ωB97M-V_Gibbs_energy_at_1_bar_kJ_per_mol": {"298 K": 245, "500 K": 210, "700 K": 177}, "D3(BJ)_dispersion's_part_of_PBE0's_value_kJ_per_mol": 6.2}, "the_broken_bond_in_PBE0-D3(BJ)": {"ligand": "NH2", "distances_Å": {"As–N": 1.856}, "bond_order": 0.9, "relaxed_force_constant_N_per_m": 304, "ligand's_intrinsic_charge_e": -0.3, "ligand's_Bader_charge_e": -0.48, "electronic_energy_to_part_the_unrelaxed_fragments_kJ_per_mol": 329, "their_relaxation_afterwards_kJ_per_mol": {"the rest": -25, "the ligand": -2}}, "ceilings_on_the_rate": {"method": "A rough ceiling, as no path was searched: the equilibrium constant, times the rate at which the two products would rejoin if every collision of hard spheres 5 Å across did so, and at most kT/h. A barrier to rejoining, a change of spin or the need to line up makes the real rate lower, perhaps by powers of ten. It's the forward rate alone, in the high-pressure limit, so a small molecule at a reactor's pressure can be far slower, and a surface far faster. The rates aren't checked against measurements, and an error of 10 kJ/mol changes one 8-fold at 300 °C. The methods share their entropies, whose error can be tenfold too, and isn't in the spread.", "200 °C": {"log10_of_the_rate_per_s": {"ωB97M-V": -13.7, "PBE0-D3(BJ)": -12.9, "r²SCAN-D4": -11.8, "ωB97M(2)": -14.6, "CCSD(T)": -13.6}, "spread_across_methods_in_powers_of_ten": 2.8, "in_ωB97M-V": {"set_by": "the products' parting", "ΔH_kJ_per_mol": 295, "log10_of_the_prefactor_of_exp(−ΔH/RT)_per_s": 18.8}}, "300 °C": {"log10_of_the_rate_per_s": {"ωB97M-V": -8.1, "PBE0-D3(BJ)": -7.4, "r²SCAN-D4": -6.5, "ωB97M(2)": -8.8, "CCSD(T)": -8.0}, "spread_across_methods_in_powers_of_ten": 2.3, "in_ωB97M-V": {"set_by": "the products' parting", "ΔH_kJ_per_mol": 294, "log10_of_the_prefactor_of_exp(−ΔH/RT)_per_s": 18.7}}, "400 °C": {"log10_of_the_rate_per_s": {"ωB97M-V": -4.1, "PBE0-D3(BJ)": -3.5, "r²SCAN-D4": -2.8, "ωB97M(2)": -4.8, "CCSD(T)": -4.0}, "spread_across_methods_in_powers_of_ten": 2.0, "in_ωB97M-V": {"set_by": "the products' parting", "ΔH_kJ_per_mol": 293, "log10_of_the_prefactor_of_exp(−ΔH/RT)_per_s": 18.6}}}, "species": [{"species": "As(NH2)3", "name": "triaminoarsine", "formula": "H6AsN3", "spin": "singlet", "starts_relaxed": {"by the learned potential": 32, "by DFT, until clearly higher": 2}, "in_PBE0-D3(BJ)": {"bonds_to_the_centre": [{"ligand": "NH2", "count": 2, "distances_Å": {"As–N": 1.843}, "bond_order": 0.92, "relaxed_force_constant_N_per_m": 280, "ligand's_intrinsic_charge_e": -0.33}, {"ligand": "NH2", "count": 1, "distances_Å": {"As–N": 1.856}, "bond_order": 0.9, "relaxed_force_constant_N_per_m": 304, "ligand's_intrinsic_charge_e": -0.3}], "angles_degrees": {"N–As–N": [91, 109]}, "centre's_charge_e": {"intrinsic": 0.95, "Bader": 1.5}, "dipole_moment_D": 0.97, "highest_filled_level_eV": -6.66, "orbital_gap_eV": 6.39, "zero_point_energy_kJ_per_mol": 206.6, "entropy_at_298_K_J_per_mol_K": 329, "strongest_harmonic_infrared_bands_[cm⁻¹,km/mol]": [[529, 395], [646, 108], [693, 51], [748, 81], [1557, 83]], "atoms_Å": "As 0.000 0.000 0.000; N -1.391 -0.139 1.201; H -1.120 0.023 2.160; H -2.202 0.419 0.963; N -1.138 -0.377 -1.416; H -0.642 -0.291 -2.295; H -1.485 -1.326 -1.342; N 0.155 1.754 -0.545; H 0.752 2.315 0.046; H -0.731 2.220 -0.697"}}, {"species": "As(NH2)2", "name": "diamidoarsenic", "formula": "H4AsN2", "spin": "doublet", "⟨S²⟩_in_ωB97M-V": 0.753, "starts_relaxed": {"by the learned potential": 32, "by DFT, until clearly higher": 4}, "in_PBE0-D3(BJ)": {"bonds_to_the_centre": [{"ligand": "NH2", "count": 2, "distances_Å": {"As–N": 1.842}, "bond_order": 1.03, "relaxed_force_constant_N_per_m": 289, "ligand's_intrinsic_charge_e": -0.27}], "angles_degrees": {"N–As–N": [92]}, "centre's_charge_e": {"intrinsic": 0.55, "Bader": 0.94}, "centre's_intrinsic_spin_population": 0.83, "dipole_moment_D": 0.2, "highest_filled_level_eV": -4.85, "orbital_gap_eV": 3.21, "zero_point_energy_kJ_per_mol": 135.1, "entropy_at_298_K_J_per_mol_K": 304, "strongest_harmonic_infrared_bands_[cm⁻¹,km/mol]": [[546, 194], [596, 183], [688, 53], [1552, 55], [3650, 39]], "atoms_Å": "As 0.000 0.000 0.000; N 0.700 -1.355 -1.034; H 0.929 -1.057 -1.974; H 0.105 -2.171 -1.072; N 1.424 1.108 -0.372; H 2.320 0.678 -0.177; H 1.365 2.000 0.098"}}, {"species": "NH2", "name": "aminyl radical", "formula": "H2N", "smiles": "[NH2]", "spin": "doublet", "⟨S²⟩_in_ωB97M-V": 0.753}], "run_times": ["search over shapes, conformers and spins, with the learned potential OrbMol-v2, 3 runs (3 to 10 atoms): 13 to 74 s each on 4 vCPUs (AMD EPYC).", "PBE0-D3(BJ) relaxations and vibrations, in the DFT code, 3 runs (3 to 10 atoms): 11 to 218 s each on 4 vCPUs (AMD EPYC).", "single points in four functionals, with PBE0's charges and bond orders, in the DFT code, 3 runs (3 to 10 atoms): 13 to 83 s each on 4 vCPUs (AMD EPYC).", "CCSD(T) in a triple-zeta basis, and MP2 in a quadruple-zeta one, in the DFT code, 2 runs (7 to 10 atoms): 37 to 46 s each on 8 vCPUs (AMD EPYC).", "CCSD(T) in a triple-zeta basis, and MP2 in a quadruple-zeta one, in the DFT code (3 atoms): 6 s on 4 vCPUs (AMD EPYC).", "PBE0-D3(BJ) single points of the two unrelaxed fragments, in the DFT code (7 atoms): 7 s on 4 vCPUs (AMD EPYC)."]}